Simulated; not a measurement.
{"formula": "Fe5Co", "space_group": "C2/m", "property": "plasma frequency and Fermi velocity", "method": {"name": "r²SCAN", "program": "The DFT code and BoltzTraP2 26.3.1", "known_error": "In our tests on 28 metals, its plasma frequencies missed the measured ones by 13% in the median and were mostly too high, most of all in the magnets Fe and FeSn, at 1.7 and 2.6 times the measured."}, "notes": ["BoltzTraP2 interpolated the bands from 826 irreducible k-points. The sums over the Fermi surface are at 300 K, without spin–orbit coupling. The plasma frequency is Drude's, unscreened. All electrons are taken to have one mean free path λ, which isn't calculated. Correlations that make electrons heavier are left out.", "These are the figures of the magnetic order that is given, and can change much with that order.", "The remaining notes are on the crystal's structure and ground state.", "r²SCAN puts the magnetic metals Cr, Fe and Co too low in energy beside many of their compounds, so one that has been made can seem unstable, most of all where that element is among its competing phases.", "r²SCAN can give a metal moments that are too large, or that the real one lacks, and can choose the wrong order."], "values": {"plasma_frequency_eV": 5.86, "rms_fermi_velocity_1e5_m_per_s": 5.37, "resistivity_times_mean_free_path_1e-16_ohm_m2": 9.98, "lowest_plasma_frequency_eV": 5.64, "highest_plasma_frequency_eV": 6.01, "resistivity_times_mean_free_path_along_best_axis_1e-16_ohm_m2": 8.67, "resistivity_times_mean_free_path_along_worst_axis_1e-16_ohm_m2": 11.4, "spin_polarisation_of_current_percent": 58}, "structure": {"cell": {"a": 9.03, "b": 2.843, "c": 5.699, "beta": 108.68}, "sites": [["Fe", "2a", 0, 0, 0], ["Fe", "4i", 0.3366, 0, 0.6653], ["Fe", "4i", 0.3347, 0, 0.1704], ["Co", "2c", 0, 0, 0.5]], "relaxed_in": "r²SCAN", "starting_structure": "a calculated one from the Alexandria database"}, "ground_state": {"method": "r²SCAN", "program": "dft", "energy_above_hull_meV_per_atom": 1, "magnetic_order": "ferromagnetic"}, "notes_on_the_results": {"notes": ["The plasma frequency is 6.01 eV at 6° from [101], 5.93 along b and 5.64 at 21° from [10−1], with a root mean square of 5.86.", "The resistivity times λ is 8.67 × 10⁻¹⁶ Ω m² along b, 10.3 at 17° from the normal to the ab plane and 11.4 at 17° from a, with a harmonic mean of 9.98.", "The mean plasma frequency is 5.20 eV for the majority spin and 2.70 eV for the minority spin, which add in squares. In these sums the two spins have 0.13 and 0.40 states per eV and atom, with root-mean-square velocities of 9.65 and 2.85 × 10⁵ m/s. With one relaxation time, the current's spin polarisation is 58%, in favour of the majority spin."]}, "run_times": {"this_property": ["r²SCAN single point with band energies, 4 runs (6 atoms, 1,152 k-points, spin-polarised): from 20 s to 23 s (both of those: bands at 413 k-points) on 16 vCPUs (AMD EPYC), summing to 85 s.", "BoltzTraP2, band interpolation and Boltzmann transport, 2 runs (6 atoms, 13 bands): 26 s (826 irreducible k-points) and 27 s (319 irreducible k-points) on 4 vCPUs (Intel Xeon).", "Together these used 26 vCPU-minutes."]}}